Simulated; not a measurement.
{"formula": "ZrPd4Sn", "space_group": "Cmmm", "property": "relaxed structure and formation energy", "method": {"name": "r²SCAN", "program": "dft", "known_error": "On alloys and other crystals with few anions or none in our tests, it missed measured formation enthalpies by 0.05 eV per atom and volumes by 1.5% on average. Its competing phases and elements may have used any of our builds. Put on one zero, their energies agreed within 0.13 meV per atom in nine of ten, but about one magnetic run in fifty ended in another state."}, "notes": ["The values with spin–orbit coupling rest on a further run, with no atom moved. All the others leave it out.", "The hull is built from a list of measured and predicted phases of these elements, in the same method. Most of those were relaxed by a learned potential and then loosely by DFT, which in a few left the potential's cell as it was.", "In our tests the cohesive energies of 22 transition metals missed by 0.4 eV per atom on average, and a compound carries its elements' errors in proportion.", "The states at the Fermi level are averaged over about 0.1 eV.", "A label such as Pd1 counts that element's sites, in the structure's order.", "The formation energy is relative to ω-Zr (lower in r²SCAN than its usual form), fcc Pd (ferromagnetic in r²SCAN, unlike the real metal; the moments lower that metal by about 10 meV per Pd atom) and grey Sn.", "Our list of phases has no other structure of this formula, so none was compared.", "r²SCAN puts grey tin, the reference for Sn, about 0.1 eV per atom too far below white tin, the metal (against the real difference in Mehl et al., arXiv:2010.07168). So a metal's formation energy can be about 0.1 eV too high for each Sn atom, as our fit to measured intermetallics also finds, with a wide scatter. That changes its energy above the hull only where elemental Sn is a competing phase."], "structure": {"cell": {"a": 4.8, "b": 8.737, "c": 4.798}, "sites": [["Zr", "2a", 0, 0, 0], ["Pd", "4i", 0, 0.337, 0], ["Pd", "4j", 0, 0.1638, 0.5], ["Sn", "2c", 0.5, 0, 0.5]], "relaxed_in": "r²SCAN", "before_relaxation": {"source": "a calculated one from the Alexandria database", "space_group": "C2/m", "cell": {"a": 4.872, "b": 8.759, "c": 4.872, "beta": 97.23}, "sites": [["Zr", "2a", 0, 0, 0], ["Pd", "4g", 0, 0.3358, 0], ["Pd", "4h", 0, 0.1641, 0.5], ["Sn", "2d", 0, 0.5, 0.5]]}}, "values": {"formation_energy_eV_per_atom": -0.672, "energy_above_hull_meV_per_atom": 60, "cohesive_energy_eV_per_atom": 4.9, "band_gap_eV": 0.0, "states_at_fermi_level_per_eV_per_atom": 0.41, "unenhanced_sommerfeld_coefficient_mJ_per_K2_per_mol_of_atoms": 0.97, "density_g_per_cm3": 10.49, "volume_Å3_per_atom": 16.77, "magnetic_order": "none", "formation_energy_with_spin_orbit_eV_per_atom": -0.667, "band_gap_with_spin_orbit_eV": 0.0, "states_at_fermi_level_with_spin_orbit_per_eV_per_atom": 0.42, "dimensions_of_bonding": 3, "is_polar": false, "nearest_neighbours_Å": {"Pd–Sn": 2.79, "Zr–Pd": 2.79}, "neighbours": {"Zr": "10 Pd (8 at 2.79 and 2 at 2.94 Å) and 4 Sn at 3.39 Å", "Pd1": "2 Sn at 2.79 Å, 3 Zr (2 at 2.79 and 1 at 2.94 Å) and 5 Pd (4 at 2.84 and 1 at 2.85 Å)", "Pd2": "2 Zr at 2.79 Å, 3 Sn (2 at 2.79 and 1 at 2.94 Å) and 5 Pd (2 at 2.83, 2 at 2.84 and 1 at 2.86 Å)", "Sn": "10 Pd (8 at 2.79 and 2 at 2.94 Å) and 4 Zr at 3.39 Å"}, "lowest_mixture_of_other_formulas": [{"formula": "ZrPd3", "space_group": "P6_3/mmc", "share_of_atoms": 0.667, "formation_energy_eV_per_atom": -0.847, "structure_is_from": "the Materials Project"}, {"formula": "PdSn", "space_group": "Pnma", "share_of_atoms": 0.333, "formation_energy_eV_per_atom": -0.503, "structure_is_from": "the Materials Project"}], "energy_above_that_mixture_meV_per_atom": 60}, "notes_on_the_results": {"notes": ["DFT reaches this structure both by itself and after a learned potential has taken the relaxation's first steps. No distortion of lower symmetry was looked for, except any that an order of spins or orbitals brings, so the crystal may be unstable against one.", "The crystal's relaxation began in space group C2/m with 6 atoms in the primitive cell, and ended within 0.03 Å of the higher symmetry of space group Cmmm.", "No lower state came from starting with parallel or opposed spins."]}, "run_times": {"relaxation_and_ground_state": ["The learned potential PET-MAD, first guess at the structure, which DFT may not use (6 atoms): 12 s on 4 vCPUs (Intel Xeon).", "r²SCAN single point, 7 runs (6 atoms): from 8 s (90 k-points, spin-polarised) to 16 s (320 k-points, spin-polarised, light settings) on 4 vCPUs (AMD EPYC), summing to 83 s.", "r²SCAN single point, 4 runs (12 atoms, spin-polarised, light settings): from 11 s (160 k-points) to 15 s (180 k-points) on 16 vCPUs (AMD EPYC), summing to 53 s.", "r²SCAN relaxation, 3 runs (6 atoms): from 11 s (448 k-points, 6 steps) to 20 s (900 k-points, 7 steps) on 16 vCPUs (AMD EPYC), summing to 45 s.", "r²SCAN relaxation, 2 runs (6 atoms, 144 k-points): 10 s (2 steps) and 13 s (5 steps) on 4 vCPUs (AMD EPYC).", "r²SCAN single point with band energies (6 atoms, 448 k-points, bands at 572 k-points): 10 s on 16 vCPUs (AMD EPYC).", "r²SCAN single point with density of states (6 atoms, 6×6×6 k-mesh, 12×12×12 k-mesh for the density of states): 8 s on 16 vCPUs (AMD EPYC).", "r²SCAN+SOC single point with density of states (6 atoms, 6×6×6 k-mesh, 12×12×12 k-mesh for the density of states): 21 s on 16 vCPUs (AMD EPYC).", "Together these used 44 vCPU-minutes."]}}